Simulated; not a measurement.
{"formula": "MgZr2Co2", "space_group": "P4/mbm", "property": "optical response and colour of a metal", "method": {"name": "r²SCAN", "program": "dft", "known_error": "In our tests on 21 metals, its reflectance near 633 nm missed the measured one by 4 percentage points in the median, but by 19 to 28 in copper, TiN and AuAl₂, and in an earlier test by 38 in VN."}, "notes": ["The spectrum is that of independent particles, without local fields or spin–orbit coupling. The free electrons' damping isn't calculated, but taken as 0.1 eV. The transitions between bands are smeared by 0.1 eV, and their lifetimes, which would smooth peaks and dips, are left out.", "A reflectance is a flat surface's at normal incidence, and the colour is that of its mirror reflection in daylight. They and ε are means over polarisations. The film is free-standing and has that mean ε, and the sunlight is AM1.5G. The sphere is far smaller than the wavelength, and a value for a range is a mean over photon energy. The dip is the lowest clear local minimum from 390 to 750 nm, and its place is only rough.", "These are the figures of the magnetic order that is given, and can change much with that order. The plasma energy and colour can be far off if the moments are false.", "The lowest plasmon is taken as the first energy at which ε₁ rises through zero with an ε₂ under 2, or under 5 if that zero is sharp. The strongest peak of energy loss can lie far higher. Over 8 eV ε₁ often grazes zero, so the plasmon can be many eV wide, and another zero could have counted. Its energy hasn't been tested against measurement.", "The remaining notes are on the crystal's structure and ground state.", "r²SCAN puts the magnetic metals Cr, Fe and Co too low in energy beside many of their compounds, so one that has been made can seem unstable, most of all where that element is among its competing phases.", "r²SCAN can give a metal moments that are too large, or that the real one lacks, and can choose the wrong order."], "structure": {"cell": {"a": 7.324, "c": 3.201}, "sites": [["Mg", "2a", 0, 0, 0], ["Zr", "4h", 0.1615, 0.6615, 0.5], ["Co", "4g", 0.3677, 0.8677, 0]], "relaxed_in": "r²SCAN", "starting_structure": "a calculated one from the Open Quantum Materials Database"}, "values": {"unscreened_plasma_energy_of_free_electrons_eV": 2.43, "least_unscreened_plasma_energy_over_polarisations_eV": 2.31, "polarisation_of_plasmon_and_onset": "none, as they are those of the mean ε", "lowest_plasmon_eV": 14.57, "interband_onset_eV": null, "reflectance_percent": {"450 nm": 51, "550 nm": 54, "633 nm": 55, "650 nm": 55}, "permittivity_at_633_nm": {"ε1": 2.5, "ε2": 25}, "dip_in_reflectance": {"wavelength_nm": 490, "reflectance_percent": 51}, "interband_ε2": {"0.5 eV": 62, "0.75 eV": 48, "1 eV": 39, "1.25 eV": 32, "1.5 eV": 26, "2 eV": 24, "3 eV": 19, "5 eV": 7.4}, "colour_CIELAB": {"L*": 78, "a*": 2, "b*": 2, "C*": 3}, "sunlight_absorbed_by_an_opaque_piece_percent": 43, "daylight_through_a_10_nm_film_percent": 21, "width_of_hyperbolic_range_eV": 0.0, "absorption_of_a_small_sphere_in_water_um2_per_um3": {"400 to 700 nm": 13, "700 to 1350 nm": 4.8}, "mean_interband_ε2_from_800_to_2500_nm": 40}, "ground_state": {"method": "r²SCAN", "program": "dft", "energy_above_hull_meV_per_atom": 112, "magnetic_order": "antiferromagnetic"}, "notes_on_the_results": {"notes": ["The free electrons' plasma energy is 2.43 eV (2.5 across c and 2.3 along c). The mean ε₁ first rises through zero at 0.58 eV, but with an ε₂ of 58 that is too damped to count as a plasmon. The lowest zero that is sharp, or has little loss, is the plasmon at 14.57 eV.", "The mean ε₂ of the transitions between bands is already over 1 at 0.3 eV, the lowest energy that is looked at, so no onset is given. A clear window, in which it stays under 1 just above the plasmon, is looked for only where the plasmon lies under 5 eV.", "At 633 nm, depending on the polarisation, it reflects 54% across c and 57% along c, a contrast of 3 points.", "The absorption of a small sphere of it in water has no strong, clear peak between 0.5 and 5 eV, but rises to 69 μm² per μm³ by 5 eV. The sphere's plasmon needs ε₁ near −3.5 and a small ε₂.", "From 0.54 eV to 0.78 eV, ε₁ is negative for one polarisation and positive for another, and that is the widest of several such stretches. But to count as hyperbolic it has to be larger in size than ε₂ in both, and no such range is 0.05 eV wide. Within that stretch it comes nearest at 0.61 eV, where ε is 6.9 + 50i across c and −9.2 + 68i along c."]}, "run_times": {"this_property": ["r²SCAN single point with independent-particle optics (10 atoms, 500 k-points, 162 bands, k·p interpolation between the k-points, spin-polarised): 95 s on 16 vCPUs (AMD EPYC)."]}}